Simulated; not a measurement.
{"formula": "NiBi4", "space_group": "P4/nbm", "property": "plasma frequency and Fermi velocity", "method": {"name": "r²SCAN+rVV10", "program": "The DFT code and BoltzTraP2 26.3.1", "known_error": "In our tests on 28 metals, its plasma frequencies missed the measured ones by 13% in the median and were mostly too high, most of all in the magnets Fe and FeSn, at 1.7 and 2.6 times the measured."}, "notes": ["BoltzTraP2 interpolated the bands from 3355 irreducible k-points. The sums over the Fermi surface are at 300 K, without spin–orbit coupling. The plasma frequency is Drude's, unscreened. All electrons are taken to have one mean free path λ, which isn't calculated. Correlations that make electrons heavier are left out."], "structure": {"origin_choice": 2, "cell": {"a": 6.519, "c": 6.299}, "sites": [["Ni", "2a", 0.25, 0.25, 0], ["Bi", "8m", 0.0638, 0.9362, 0.2466]], "relaxed_in": "r²SCAN+rVV10", "starting_structure": "a calculated one, made by putting other elements into a structure from the Materials Project or the Crystallography Open Database and relaxing it with the learned potential PET-OMat"}, "values": {"plasma_frequency_eV": 4.98, "rms_fermi_velocity_1e5_m_per_s": 7.43, "resistivity_times_mean_free_path_1e-16_ohm_m2": 16.2, "lowest_plasma_frequency_eV": 4.79, "highest_plasma_frequency_eV": 5.07, "resistivity_times_mean_free_path_along_best_axis_1e-16_ohm_m2": 15.8, "resistivity_times_mean_free_path_along_worst_axis_1e-16_ohm_m2": 17.1}, "ground_state": {"method": "r²SCAN+rVV10", "program": "dft", "energy_above_hull_meV_per_atom": 98, "magnetic_order": "none"}, "notes_on_the_results": {"notes": ["The plasma frequency is 5.07 eV in the ab plane and 4.79 along c, with a root mean square of 4.98. On their own k-mesh, these sums have 0.46 states per eV and atom at the Fermi level.", "The resistivity times λ is 15.8 × 10⁻¹⁶ Ω m² in the ab plane and 17.1 along c, with a harmonic mean of 16.2."]}, "run_times": {"this_property": ["r²SCAN+rVV10 single point with band energies, 13 runs (10 atoms, 180 k-points): from 9 s (bands at 36 k-points) to 50 s (bands at 1,264 k-points) on 16 vCPUs (AMD EPYC), summing to 5.6 min.", "BoltzTraP2, band interpolation and Boltzmann transport, 5 runs (10 atoms): from 4 s (4 bands, 36 irreducible k-points) to 18 s (5 bands, 1,264 irreducible k-points) on 4 vCPUs (Intel Xeon), summing to 46 s.", "BoltzTraP2, band interpolation and Boltzmann transport (10 atoms, 5 bands, 3,355 irreducible k-points): 55 s on 32 vCPUs (Intel Xeon).", "Together these used 2.0 vCPU-hours."]}}